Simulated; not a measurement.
{"formula": "LiCaP3O9", "space_group": "P-1", "property": "infrared spectrum", "method": {"name": "r²SCAN, from the harmonic vibrations at Γ and the Born charges", "program": "dft", "known_error": "In our tests of r²SCAN on 200 measured infrared and Raman lines of 41 crystals, half of the frequencies were within 1.6% and nine in ten within 7%, soft ones worst, but no intensity was compared with a measurement."}, "notes": ["By symmetry, the optical modes are 42Ag, seen in Raman spectra alone; and 39Au, seen in infrared spectra alone.", "Only a few kinds of bond are examined in naming a mode's motion, so it may also stretch others.", "The lines are at their harmonic, transverse frequencies. Stability away from Γ wasn't calculated. Intensities are areas, averaged over directions and for a mole of the formula as it's written. A relative one has the largest as 100, and is null where symmetry forbids the line. Only the main shares of the kinetic energy are given.", "The remaining notes are on the crystal's structure and ground state.", "The gap in r²SCAN is typically 20 to 30% too narrow, by our tests."], "caution": "Some of these results are doubtful; see the notes after them.", "values": {"infrared_active_lines": 39, "strongest_line_cm-1": 886, "its_intensity_km_per_mol": 1334, "total_intensity_km_per_mol": 9563, "highest_polar_longitudinal_frequency_cm-1": 1331, "lines": [{"frequency_cm-1": 94, "symmetry": "Au", "relative_intensity": 0, "raman_active": false, "kinetic_energy": "O 92%"}, {"frequency_cm-1": 95, "symmetry": "Ag", "relative_intensity": null, "raman_active": true, "kinetic_energy": "O 77%, P 20%"}, {"frequency_cm-1": 99, "symmetry": "Ag", "relative_intensity": null, "raman_active": true, "kinetic_energy": "O 63%, P 36%"}, {"frequency_cm-1": 109, "symmetry": "Ag", "relative_intensity": null, "raman_active": true, "kinetic_energy": "O 53%, P 24%, Ca 22%"}, {"frequency_cm-1": 121, "symmetry": "Ag", "relative_intensity": null, "raman_active": true, "kinetic_energy": "O 54%, Ca 27%, P 17%"}, {"frequency_cm-1": 127, "symmetry": "Ag", "relative_intensity": null, "raman_active": true, "kinetic_energy": "O 57%, P 34%"}, {"frequency_cm-1": 135, "symmetry": "Au", "relative_intensity": 2, "raman_active": false, "kinetic_energy": "O 56%, Ca 22%, P 17%"}, {"frequency_cm-1": 146, "symmetry": "Au", "relative_intensity": 0, "raman_active": false, "kinetic_energy": "O 81%, P 16%"}, {"frequency_cm-1": 146, "symmetry": "Ag", "relative_intensity": null, "raman_active": true, "kinetic_energy": "O 54%, Ca 34%"}, {"frequency_cm-1": 161, "symmetry": "Ag", "relative_intensity": null, "raman_active": true, "kinetic_energy": "O 65%, P 22%"}, {"frequency_cm-1": 171, "symmetry": "Au", "relative_intensity": 7, "raman_active": false, "kinetic_energy": "Ca 67%, O 21%"}, {"frequency_cm-1": 177, "symmetry": "Ag", "relative_intensity": null, "raman_active": true, "kinetic_energy": "O 54%, Ca 35%"}, {"frequency_cm-1": 177, "symmetry": "Au", "relative_intensity": 2, "raman_active": false, "kinetic_energy": "O 74%"}, {"frequency_cm-1": 185, "symmetry": "Au", "relative_intensity": 3, "raman_active": false, "kinetic_energy": "O 62%"}, {"frequency_cm-1": 189, "symmetry": "Ag", "relative_intensity": null, "raman_active": true, "kinetic_energy": "O 73%, Li 20%"}, {"frequency_cm-1": 192, "symmetry": "Ag", "relative_intensity": null, "raman_active": true, "kinetic_energy": "O 58%, Ca 30%"}, {"frequency_cm-1": 204, "symmetry": "Ag", "relative_intensity": null, "raman_active": true, "kinetic_energy": "O 50%, Ca 35%"}, {"frequency_cm-1": 204, "symmetry": "Au", "relative_intensity": 1, "raman_active": false, "kinetic_energy": "O 87%"}, {"frequency_cm-1": 209, "symmetry": "Au", "relative_intensity": 12, "raman_active": false, "kinetic_energy": "Ca 64%, O 27%"}, {"frequency_cm-1": 213, "symmetry": "Ag", "relative_intensity": null, "raman_active": true, "kinetic_energy": "O 83%"}, {"frequency_cm-1": 227, "symmetry": "Au", "relative_intensity": 3, "raman_active": false, "kinetic_energy": "O 72%"}, {"frequency_cm-1": 241, "symmetry": "Au", "relative_intensity": 8, "raman_active": false, "kinetic_energy": "O 48%, Li 39%"}, {"frequency_cm-1": 246, "symmetry": "Ag", "relative_intensity": null, "raman_active": true, "kinetic_energy": "Ca 58%, O 34%"}, {"frequency_cm-1": 254, "symmetry": "Au", "relative_intensity": 22, "raman_active": false, "kinetic_energy": "O 42%, Ca 42%"}, {"frequency_cm-1": 268, "symmetry": "Au", "relative_intensity": 11, "raman_active": false, "kinetic_energy": "O 59%, Li 22%"}, {"frequency_cm-1": 268, "symmetry": "Ag", "relative_intensity": null, "raman_active": true, "kinetic_energy": "O 50%, Li 36%"}, {"frequency_cm-1": 276, "symmetry": "Ag", "relative_intensity": null, "raman_active": true, "kinetic_energy": "O 63%, P 19%, Li 16%"}, {"frequency_cm-1": 300, "symmetry": "Au", "relative_intensity": 3, "raman_active": false, "kinetic_energy": "O 90%"}, {"frequency_cm-1": 306, "symmetry": "Ag", "relative_intensity": null, "raman_active": true, "kinetic_energy": "O 68%, Li 21%"}, {"frequency_cm-1": 311, "symmetry": "Ag", "relative_intensity": null, "raman_active": true, "kinetic_energy": "O 75%"}, {"frequency_cm-1": 321, "symmetry": "Ag", "relative_intensity": null, "raman_active": true, "kinetic_energy": "Li 79%"}, {"frequency_cm-1": 324, "symmetry": "Au", "relative_intensity": 13, "raman_active": false, "kinetic_energy": "O 69%, Li 17%"}, {"frequency_cm-1": 338, "symmetry": "Ag", "relative_intensity": null, "raman_active": true, "kinetic_energy": "O 85%"}, {"frequency_cm-1": 339, "symmetry": "Au", "relative_intensity": 17, "raman_active": false, "kinetic_energy": "Li 56%, O 39%"}, {"frequency_cm-1": 342, "symmetry": "Au", "relative_intensity": 0, "raman_active": false, "kinetic_energy": "O 90%"}, {"frequency_cm-1": 363, "symmetry": "Ag", "relative_intensity": null, "raman_active": true, "kinetic_energy": "O 68%, Li 23%"}, {"frequency_cm-1": 374, "symmetry": "Au", "relative_intensity": 0, "raman_active": false, "kinetic_energy": "Li 46%, O 36%"}, {"frequency_cm-1": 389, "symmetry": "Au", "relative_intensity": 6, "raman_active": false, "kinetic_energy": "O 70%, Li 19%"}, {"frequency_cm-1": 394, "symmetry": "Ag", "relative_intensity": null, "raman_active": true, "kinetic_energy": "O 77%, P 20%"}, {"frequency_cm-1": 403, "symmetry": "Au", "relative_intensity": 1, "raman_active": false, "kinetic_energy": "O 67%, Li 20%"}, {"frequency_cm-1": 414, "symmetry": "Ag", "relative_intensity": null, "raman_active": true, "kinetic_energy": "O 57%, Li 38%"}, {"frequency_cm-1": 433, "symmetry": "Ag", "relative_intensity": null, "raman_active": true, "kinetic_energy": "O 79%, P 16%"}, {"frequency_cm-1": 445, "symmetry": "Au", "relative_intensity": 8, "raman_active": false, "kinetic_energy": "O 83%, P 16%"}, {"frequency_cm-1": 453, "symmetry": "Au", "relative_intensity": 9, "raman_active": false, "kinetic_energy": "O 75%, P 21%"}, {"frequency_cm-1": 462, "symmetry": "Ag", "relative_intensity": null, "raman_active": true, "kinetic_energy": "O 73%, P 20%"}, {"frequency_cm-1": 467, "symmetry": "Au", "relative_intensity": 88, "raman_active": false, "kinetic_energy": "O 60%, P 37%"}, {"frequency_cm-1": 482, "symmetry": "Ag", "relative_intensity": null, "raman_active": true, "kinetic_energy": "O 66%, P 30%"}, {"frequency_cm-1": 504, "symmetry": "Ag", "relative_intensity": null, "raman_active": true, "kinetic_energy": "O 69%, P 29%"}, {"frequency_cm-1": 508, "symmetry": "Au", "relative_intensity": 9, "raman_active": false, "kinetic_energy": "O 72%, P 27%"}, {"frequency_cm-1": 526, "symmetry": "Au", "relative_intensity": 9, "raman_active": false, "kinetic_energy": "O 79%, P 18%"}, {"frequency_cm-1": 538, "symmetry": "Ag", "relative_intensity": null, "raman_active": true, "kinetic_energy": "O 69%, P 29%"}, {"frequency_cm-1": 541, "symmetry": "Au", "relative_intensity": 2, "raman_active": false, "kinetic_energy": "O 61%, P 33%"}, {"frequency_cm-1": 541, "symmetry": "Ag", "relative_intensity": null, "raman_active": true, "kinetic_energy": "O 75%, P 22%"}, {"frequency_cm-1": 559, "symmetry": "Au", "relative_intensity": 0, "raman_active": false, "kinetic_energy": "O 78%, P 19%"}, {"frequency_cm-1": 565, "symmetry": "Ag", "relative_intensity": null, "raman_active": true, "kinetic_energy": "O 81%, P 18%"}, {"frequency_cm-1": 574, "symmetry": "Au", "relative_intensity": 8, "raman_active": false, "kinetic_energy": "O 77%, P 22%"}, {"frequency_cm-1": 584, "symmetry": "Ag", "relative_intensity": null, "raman_active": true, "kinetic_energy": "O 73%, P 23%"}, {"frequency_cm-1": 698, "symmetry": "Au", "relative_intensity": 11, "raman_active": false, "kinetic_energy": "O 59%, P 40%"}, {"frequency_cm-1": 715, "symmetry": "Ag", "relative_intensity": null, "raman_active": true, "kinetic_energy": "O 61%, P 39%"}, {"frequency_cm-1": 741, "symmetry": "Au", "relative_intensity": 19, "raman_active": false, "kinetic_energy": "P 67%, O 33%", "motion": "stretches P–O"}, {"frequency_cm-1": 741, "symmetry": "Ag", "relative_intensity": null, "raman_active": true, "kinetic_energy": "P 65%, O 35%"}, {"frequency_cm-1": 779, "symmetry": "Au", "relative_intensity": 4, "raman_active": false, "kinetic_energy": "O 50%, P 50%"}, {"frequency_cm-1": 782, "symmetry": "Ag", "relative_intensity": null, "raman_active": true, "kinetic_energy": "P 51%, O 49%", "motion": "stretches P–O"}, {"frequency_cm-1": 884, "symmetry": "Ag", "relative_intensity": null, "raman_active": true, "kinetic_energy": "O 83%, P 17%", "motion": "stretches P–O"}, {"frequency_cm-1": 886, "symmetry": "Au", "relative_intensity": 100, "raman_active": false, "kinetic_energy": "O 82%, P 18%", "motion": "stretches P–O"}, {"frequency_cm-1": 1024, "symmetry": "Au", "relative_intensity": 87, "raman_active": false, "kinetic_energy": "O 82%, P 18%", "motion": "stretches P–O"}, {"frequency_cm-1": 1029, "symmetry": "Ag", "relative_intensity": null, "raman_active": true, "kinetic_energy": "O 84%, P 16%", "motion": "stretches P–O"}, {"frequency_cm-1": 1076, "symmetry": "Ag", "relative_intensity": null, "raman_active": true, "kinetic_energy": "O 74%, P 26%", "motion": "stretches P–O"}, {"frequency_cm-1": 1076, "symmetry": "Au", "relative_intensity": 41, "raman_active": false, "kinetic_energy": "O 77%, P 23%", "motion": "stretches P–O"}, {"frequency_cm-1": 1101, "symmetry": "Au", "relative_intensity": 11, "raman_active": false, "kinetic_energy": "O 84%, P 16%", "motion": "stretches P–O"}, {"frequency_cm-1": 1101, "symmetry": "Ag", "relative_intensity": null, "raman_active": true, "kinetic_energy": "O 76%, P 24%", "motion": "stretches P–O"}, {"frequency_cm-1": 1115, "symmetry": "Au", "relative_intensity": 19, "raman_active": false, "kinetic_energy": "O 78%, P 21%", "motion": "stretches P–O"}, {"frequency_cm-1": 1117, "symmetry": "Ag", "relative_intensity": null, "raman_active": true, "kinetic_energy": "O 86%", "motion": "stretches P–O"}, {"frequency_cm-1": 1153, "symmetry": "Au", "relative_intensity": 32, "raman_active": false, "kinetic_energy": "O 69%, P 31%", "motion": "stretches P–O"}, {"frequency_cm-1": 1182, "symmetry": "Ag", "relative_intensity": null, "raman_active": true, "kinetic_energy": "O 68%, P 32%", "motion": "stretches P–O"}, {"frequency_cm-1": 1213, "symmetry": "Au", "relative_intensity": 37, "raman_active": false, "kinetic_energy": "O 58%, P 42%", "motion": "stretches P–O"}, {"frequency_cm-1": 1230, "symmetry": "Ag", "relative_intensity": null, "raman_active": true, "kinetic_energy": "O 57%, P 43%", "motion": "stretches P–O"}, {"frequency_cm-1": 1250, "symmetry": "Ag", "relative_intensity": null, "raman_active": true, "kinetic_energy": "O 55%, P 45%", "motion": "stretches P–O"}, {"frequency_cm-1": 1252, "symmetry": "Au", "relative_intensity": 83, "raman_active": false, "kinetic_energy": "O 54%, P 46%", "motion": "stretches P–O"}, {"frequency_cm-1": 1259, "symmetry": "Ag", "relative_intensity": null, "raman_active": true, "kinetic_energy": "O 55%, P 45%", "motion": "stretches P–O"}, {"frequency_cm-1": 1290, "symmetry": "Au", "relative_intensity": 25, "raman_active": false, "kinetic_energy": "O 55%, P 45%", "motion": "stretches P–O"}]}, "structure": {"cell": {"a": 6.671, "b": 6.943, "c": 7.354, "alpha": 83.59, "beta": 81.11, "gamma": 81.9}, "sites": [["Li", "2i", 0.0332, 0.1662, 0.1743], ["Ca", "2i", 0.4831, 0.776, 0.8577], ["P", "2i", 0.0998, 0.6139, 0.212], ["P", "2i", 0.2821, 0.8443, 0.4482], ["P", "2i", 0.3495, 0.2924, 0.7705], ["O", "2i", 0.1382, 0.7602, 0.0498], ["O", "2i", 0.1376, 0.3628, 0.7031], ["O", "2i", 0.1652, 0.4028, 0.1917], ["O", "2i", 0.1829, 0.6691, 0.39], ["O", "2i", 0.2248, 0.8535, 0.6513], ["O", "2i", 0.2527, 0.022, 0.3174], ["O", "2i", 0.344, 0.1149, 0.9065], ["O", "2i", 0.4382, 0.4532, 0.8353], ["O", "2i", 0.4769, 0.2378, 0.5752]], "relaxed_in": "r²SCAN", "starting_structure": "a measured one from the Crystallography Open Database"}, "ground_state": {"method": "r²SCAN", "program": "dft", "energy_above_hull_meV_per_atom": 0, "magnetic_order": "none"}, "notes_on_the_results": {"notes": ["The second strongest line, at 467 cm⁻¹, is 88% as strong as the strongest, so a small error could make them change places.", "The Born charges, as means over directions and each element's atoms, are 1.19 for Li, 2.52 for Ca, 3.49 for P and −1.58 for O. A line's dipole needn't follow from the mean Born charges, since their principal values run from 2.96 to 4.27 for P and from −3.62 to −0.84 for O."]}, "run_times": {"this_property": ["r²SCAN DFPT Γ-point phonons, permittivity and Born charges with their ground state (28 atoms, 36 k-points, further k-points of its own for the field's response): 45 s on 16 vCPUs (AMD EPYC)."]}}